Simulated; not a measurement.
{"series": "The ions of TiH₃₋ₙFₙ, in the gas", "what_changes": "the number of H ligands that F replaces, n", "about": "These values are gathered from the members' own records, and the series may have further members that aren't given here. A pair of members is compared in the methods that have both. The methods disagree on it if two put it in opposite orders, each by more than any stated margin, and it's otherwise too close to tell if one is within that margin. Signs are counted likewise. A percentage is null where the mean size is within the margin. Agreement between methods doesn't show that they're right.", "quantities": [{"quantity": "the vertical ionisation energy, in eV", "methods_and_checks": ["Single points in PySCF, in a triple-zeta basis with diffuse functions (quadruple zeta for CCSD(T)), on ωB97X-D3(BJ) structures, with a shared spin–orbit shift and, unless the value is vertical, zero-point energy. A member may never have been made. The check that follows covers only the members that are marked as within it. On 24 measured vertical ionisation energies of transition metals' compounds (d⁰ and d¹⁰ halides and oxides, metallocenes and two carbonyls), ωB97M-V is off by a mean of 0.22 eV (2.3%), which passes the limit of 5% that was set beforehand, as do its trends."], "members": [{"member": "TiH3", "ωB97M-V": 8.82, "PBE0-D3(BJ)": 8.76, "r²SCAN-D4": 8.62, "B2GP-PLYP-D3(BJ)": 8.8, "CCSD(T)": 8.7}, {"member": "TiH2F", "note": "In ωB97M-V, TiH2F slid away from the electronic state that it started in.", "ωB97M-V": 9.19, "PBE0-D3(BJ)": 9.13, "r²SCAN-D4": 8.92, "B2GP-PLYP-D3(BJ)": 9.17, "CCSD(T)": 9.1}, {"member": "TiHF2", "ωB97M-V": 9.46, "PBE0-D3(BJ)": 9.41, "r²SCAN-D4": 9.12, "B2GP-PLYP-D3(BJ)": 9.4, "CCSD(T)": 9.36}, {"member": "TiF3", "note": "It's within the check. CCSD(T) is unsure, since its triples move it by 0.66 eV for this value.", "ωB97M-V": 9.87, "PBE0-D3(BJ)": 9.79, "r²SCAN-D4": 9.41, "B2GP-PLYP-D3(BJ)": 9.7, "CCSD(T)": 9.76}], "agreement": {"margin": 0.05, "all methods": {"on_each_member's_sign": {"agree": 4, "disagree": 0}, "on_each_pair's_order": {"agree": 6, "disagree": 0}}, "PBE0-D3(BJ) against ωB97M-V": {"on_each_member's_sign": {"agree": 4, "disagree": 0}, "on_each_pair's_order": {"agree": 6, "disagree": 0}, "mean_difference": -0.0625, "mean_absolute_difference_as_percent_of_the_mean_size": 0.7, "mean_absolute_difference_in_changes_between_members_as_percent_of_their_mean_size": 2.6}, "r²SCAN-D4 against ωB97M-V": {"on_each_member's_sign": {"agree": 4, "disagree": 0}, "on_each_pair's_order": {"agree": 6, "disagree": 0}, "mean_difference": -0.318, "mean_absolute_difference_as_percent_of_the_mean_size": 3.4, "mean_absolute_difference_in_changes_between_members_as_percent_of_their_mean_size": 24.9}, "B2GP-PLYP-D3(BJ) against ωB97M-V": {"on_each_member's_sign": {"agree": 4, "disagree": 0}, "on_each_pair's_order": {"agree": 6, "disagree": 0}, "mean_difference": -0.0675, "mean_absolute_difference_as_percent_of_the_mean_size": 0.7, "mean_absolute_difference_in_changes_between_members_as_percent_of_their_mean_size": 14.3}, "CCSD(T) against ωB97M-V": {"on_each_member's_sign": {"agree": 4, "disagree": 0}, "on_each_pair's_order": {"agree": 6, "disagree": 0}, "mean_difference": -0.105, "mean_absolute_difference_as_percent_of_the_mean_size": 1.1, "mean_absolute_difference_in_changes_between_members_as_percent_of_their_mean_size": 2.9}}}, {"quantity": "the adiabatic ionisation energy, in eV", "methods_and_checks": ["Single points in PySCF, in a triple-zeta basis with diffuse functions (quadruple zeta for CCSD(T)), on ωB97X-D3(BJ) structures, with a shared spin–orbit shift and, unless the value is vertical, zero-point energy. A member may never have been made. Each ion has the lowest form that any start reached. Other isomers weren't searched for, and may lie lower. The check that follows covers only the members that are marked as within it. On 23 measured adiabatic ionisation energies of transition metals' compounds (small oxides, carbonyls, Cp compounds and three monofluorides), ωB97M-V is off by a mean of 0.22 eV (2.9%), which passes the limit of 5% that was set beforehand, as do its trends."], "members": [{"member": "TiH3", "note": "TiH3⁺ has 1 new H–H contact at a bonding distance (0.77 Å). So this value isn't comparable with an intact ion's.", "ωB97M-V": 7.07, "PBE0-D3(BJ)": 7.04, "r²SCAN-D4": 7.2, "B2GP-PLYP-D3(BJ)": 7.01, "CCSD(T)": 7.24}, {"member": "TiH2F", "note": "TiH2F⁺ has 1 new H–H contact at a bonding distance (0.77 Å). So this value isn't comparable with an intact ion's. In ωB97M-V, TiH2F slid away from the electronic state that it started in.", "ωB97M-V": 7.5, "PBE0-D3(BJ)": 7.47, "r²SCAN-D4": 7.61, "B2GP-PLYP-D3(BJ)": 7.47, "CCSD(T)": 7.69}, {"member": "TiHF2", "ωB97M-V": 9.05, "PBE0-D3(BJ)": 8.98, "r²SCAN-D4": 8.72, "B2GP-PLYP-D3(BJ)": 8.99, "CCSD(T)": 8.96}, {"member": "TiF3", "ωB97M-V": 9.47, "PBE0-D3(BJ)": 9.37, "r²SCAN-D4": 9.05, "B2GP-PLYP-D3(BJ)": 9.36, "CCSD(T)": 9.4}], "agreement": {"margin": 0.05, "all methods": {"on_each_member's_sign": {"agree": 4, "disagree": 0}, "on_each_pair's_order": {"agree": 6, "disagree": 0}}, "PBE0-D3(BJ) against ωB97M-V": {"on_each_member's_sign": {"agree": 4, "disagree": 0}, "on_each_pair's_order": {"agree": 6, "disagree": 0}, "mean_difference": -0.0575, "mean_absolute_difference_as_percent_of_the_mean_size": 0.7, "mean_absolute_difference_in_changes_between_members_as_percent_of_their_mean_size": 2.9}, "r²SCAN-D4 against ωB97M-V": {"on_each_member's_sign": {"agree": 4, "disagree": 0}, "on_each_pair's_order": {"agree": 6, "disagree": 0}, "mean_difference": -0.127, "mean_absolute_difference_as_percent_of_the_mean_size": 3.0, "mean_absolute_difference_in_changes_between_members_as_percent_of_their_mean_size": 23.9}, "B2GP-PLYP-D3(BJ) against ωB97M-V": {"on_each_member's_sign": {"agree": 4, "disagree": 0}, "on_each_pair's_order": {"agree": 6, "disagree": 0}, "mean_difference": -0.065, "mean_absolute_difference_as_percent_of_the_mean_size": 0.8, "mean_absolute_difference_in_changes_between_members_as_percent_of_their_mean_size": 2.7}, "CCSD(T) against ωB97M-V": {"on_each_member's_sign": {"agree": 4, "disagree": 0}, "on_each_pair's_order": {"agree": 6, "disagree": 0}, "mean_difference": 0.05, "mean_absolute_difference_as_percent_of_the_mean_size": 1.6, "mean_absolute_difference_in_changes_between_members_as_percent_of_their_mean_size": 12.3}}}, {"quantity": "the adiabatic electron affinity, in eV", "methods_and_checks": ["Single points in PySCF, in a triple-zeta basis with diffuse functions (quadruple zeta for CCSD(T)), on ωB97X-D3(BJ) structures, with a shared spin–orbit shift and, unless the value is vertical, zero-point energy. A member may never have been made. Each ion has the lowest form that any start reached. Other isomers weren't searched for, and may lie lower. The check that follows covers only the members that are marked as within it. On 36 measured adiabatic electron affinities of transition metals' compounds (mostly oxides and carbonyls, with only two halides), ωB97M-V is off by a mean of 0.20 eV (9.8%), which passes the limit of 12% that was set beforehand, as do its trends."], "members": [{"member": "TiH3", "note": "It's within the check.", "ωB97M-V": 1.21, "PBE0-D3(BJ)": 1.19, "r²SCAN-D4": 1.14, "B2GP-PLYP-D3(BJ)": 1.09, "CCSD(T)": 1.11}, {"member": "TiH2F", "note": "In ωB97M-V, TiH2F slid away from the electronic state that it started in.", "ωB97M-V": 1.17, "PBE0-D3(BJ)": 1.17, "r²SCAN-D4": 1.12, "B2GP-PLYP-D3(BJ)": 1.06, "CCSD(T)": 1.08}, {"member": "TiHF2", "ωB97M-V": 1.14, "PBE0-D3(BJ)": 1.15, "r²SCAN-D4": 1.06, "B2GP-PLYP-D3(BJ)": 1.06, "CCSD(T)": 1.07}, {"member": "TiF3", "note": "In the reference determinant of CCSD(T), TiF3⁻ is a mixture of spins (⟨S²⟩ is 0.57, against 0.00 for a pure singlet), which makes CCSD(T) less sure.", "ωB97M-V": 1.07, "PBE0-D3(BJ)": 0.89, "r²SCAN-D4": 0.86, "B2GP-PLYP-D3(BJ)": 0.92, "CCSD(T)": 0.98}], "agreement": {"margin": 0.05, "all methods": {"on_each_member's_sign": {"agree": 4, "disagree": 0}, "on_each_pair's_order": {"agree": 3, "disagree": 0, "too_close_to_tell": 3}}, "PBE0-D3(BJ) against ωB97M-V": {"on_each_member's_sign": {"agree": 4, "disagree": 0}, "on_each_pair's_order": {"agree": 3, "disagree": 0, "too_close_to_tell": 3}, "mean_difference": -0.0475, "mean_absolute_difference_as_percent_of_the_mean_size": 4.6, "mean_absolute_difference_in_changes_between_members_as_percent_of_their_mean_size": 131.1}, "r²SCAN-D4 against ωB97M-V": {"on_each_member's_sign": {"agree": 4, "disagree": 0}, "on_each_pair's_order": {"agree": 4, "disagree": 0, "too_close_to_tell": 2}, "mean_difference": -0.102, "mean_absolute_difference_as_percent_of_the_mean_size": 8.9, "mean_absolute_difference_in_changes_between_members_as_percent_of_their_mean_size": 108.9}, "B2GP-PLYP-D3(BJ) against ωB97M-V": {"on_each_member's_sign": {"agree": 4, "disagree": 0}, "on_each_pair's_order": {"agree": 3, "disagree": 0, "too_close_to_tell": 3}, "mean_difference": -0.115, "mean_absolute_difference_as_percent_of_the_mean_size": 10.0, "mean_absolute_difference_in_changes_between_members_as_percent_of_their_mean_size": 48.9}, "CCSD(T) against ωB97M-V": {"on_each_member's_sign": {"agree": 4, "disagree": 0}, "on_each_pair's_order": {"agree": 3, "disagree": 0, "too_close_to_tell": 3}, "mean_difference": -0.0875, "mean_absolute_difference_as_percent_of_the_mean_size": 7.6, "mean_absolute_difference_in_changes_between_members_as_percent_of_their_mean_size": 20.0}}}, {"quantity": "the peak of the total cross section for ionisation by electrons, in Å²", "methods_and_checks": ["The binary-encounter-Bethe (BEB) model, on PySCF's Hartree–Fock orbitals with its threshold moved to DFT's ionisation energy, or on G₀W₀'s levels from ωB97X-D3(BJ). Both have core potentials beyond Ne. On 1 measured peak cross section of a transition metal's compound, BEB on Hartree–Fock's levels is off by 0.30 Å² (2.0%), but that is too few to judge."], "members": [{"member": "TiH3", "BEB on Hartree–Fock's levels": 5.43, "BEB on G₀W₀'s levels": 5.64}, {"member": "TiH2F", "note": "In ωB97M-V, TiH2F slid away from the electronic state that it started in.", "BEB on Hartree–Fock's levels": 5.44, "BEB on G₀W₀'s levels": 6.07}, {"member": "TiHF2", "BEB on Hartree–Fock's levels": 5.51, "BEB on G₀W₀'s levels": 6.37}, {"member": "TiF3", "BEB on Hartree–Fock's levels": 5.73, "BEB on G₀W₀'s levels": 6.9}], "agreement": {"BEB on G₀W₀'s levels against BEB on Hartree–Fock's levels": {"on_each_member's_sign": {"agree": 4, "disagree": 0}, "on_each_pair's_order": {"agree": 6, "disagree": 0}, "mean_difference": 0.718, "mean_absolute_difference_as_percent_of_the_mean_size": 13.0, "mean_absolute_difference_in_changes_between_members_as_percent_of_their_mean_size": 320.6}}}, {"quantity": "the mean static electronic polarisability, in Å³", "methods_and_checks": ["ωB97M-V without its VV10 term, in PySCF, with all electrons in x2c-TZVPPall and diffuse functions. The polarisability is the electronic part alone, from the dipole in small static fields. The check that follows covers only the members that are marked as within it. On 16 measured polarisabilities (of hydrides, halides, three metallocenes and OsO4), ωB97M-V is off by a mean of 0.31 Å³ (3.6%), which passes the limit of 6% that was set beforehand, as do its trends."], "members": [{"member": "TiH3", "ωB97M-V": 7.16}, {"member": "TiH2F", "note": "In ωB97M-V, TiH2F slid away from the electronic state that it started in.", "ωB97M-V": 6.45}, {"member": "TiHF2", "ωB97M-V": 5.64}, {"member": "TiF3", "ωB97M-V": 4.68}]}]}